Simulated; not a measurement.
{"material": "TiSi₂ on Ga₂AsP(001)", "family": "semiconductors under one contact", "design": {"semiconductor": "Ga2AsP", "face": "(001)", "contact": "TiSi2"}, "name": "TiSi₂ on Ga₂AsP(001)", "semiconductor": "Ga2AsP", "semiconductor_face": "(001)", "contact": "TiSi2", "contact_structure": "C54", "contact_space_group": "Fddd", "spin": "none, so any magnetic order is left out", "terminating_element": null, "segregated_element": null, "method": "Periodic cells of alternating semiconductor and contact, each with two interfaces and its own orientation of the contact, which takes the strain. The learned potential PET-MAD chose each cell's endings and arrangement. Our DFT code then relaxed all but the semiconductor's middle in r²SCAN (PAW, 480 eV). A barrier joins r²SCAN's Fermi level to the bulk's HSE06 band edges through the electrostatic potential in that middle, with spin–orbit coupling in the valence edge. It and the interface energy are means of the cell's two interfaces. The interface energy is against the bulk semiconductor and the strained contact, whose strain energy is the learned potential's, at the chemical potentials given, which are in the middle of any range that is left free, and against the pure element for any added atoms. That with no reservoir has each cell at the potentials that favour it least, of those that the two crystals allow with the difference between the two mixed elements held as given. A relaxation has settled once its forces are under 0.12 eV/Å and the next step promises under 0.03 eV, or once they are under 0.35 eV/Å and two steps have gained under 0.03 eV.", "check_against_measurements": {"summary": "The calculated electron barriers were compared with 84 published values, for cleanly laid metals and a few silicides on 16 semiconductors, and their difference between two semiconductors under one contact was 0.42 eV off (root mean square), or 0.38 eV without two partly finished cases. Diamond, SiC, GaN and ZnO were then set aside, as their barriers had been 0.6 to 1.2 eV off in separate checks of changing the contact, and on the other eleven it was 0.30 eV off, against 0.58 eV for predicting none, with barriers that were 0.16 eV too low on average, and nearly 0.4 eV on ZnS, ZnTe and CdTe. The difference between two contacts on one III–V crystal was worse than predicting none, and so was that between two nitrides or other such compounds on Si or Ge. On Ge, counting a later comparison, six of the seven contacts that were calculated under 0.35 eV measure 0.49 to 0.60. The ordered alloys, InAs, GaSb, AlSb, AlP, BP, BAs, BeTe, CdSe, the polar faces of CdS, compound contacts on any of these but Si and Ge, hole barriers, interface energies and the effect of changing the face are unchecked.", "properties": {"electron barrier": {"bar": "missed, with an error in a change of 0.42 eV, against a bar of 0.40 and 1.50 for predicting no change, once two partly finished cases are counted", "least_change_taken_as_resolved": "0.45 eV"}}, "failed": {"a barrier's change between two contacts on one III–V crystal": "an error in a change of 0.22 eV, against a bar of 0.40 and 0.17 for predicting no change", "a barrier's change between two nitrides or other such compounds on Si or Ge": "an error in a change of 0.36 eV, against a bar of 0.40 and 0.26 for predicting no change"}}, "notes": ["with one cell, the barrier is that of the arrangement found, and another search could give a different one", "arsenic's chemical potential is against its layers as r²SCAN relaxed them, which lie much further apart than in grey arsenic", "every interface is clean and at 0 K; the search lets the outer 3 to 4 Å of each crystal mix, which for a reactive metal can take up most or all of the contact, as that may be only 11 Å thick", "the search is short and can miss the lowest arrangement, and the barriers have no image lowering or band bending", "the k-mesh is shifted to leave out the zone's centre, so states at a band's very edge aren't sampled; a negative barrier means that the Fermi level lies in the band, and its size is rough", "VASP supplied the band edges' small steps from the k-mesh to the true extrema, and the spin–orbit shift", "the two mixed elements' chemical potentials differ as the energies of formation of GaAs and GaP do, or as nearly as the contact allows", "Ga₂AsP is an ordered crystal, which stands for the alloy with equal parts"], "caution": "Some of these results are doubtful; see the notes after them.", "electron_barrier_eV": 0.98, "hole_barrier_eV": 0.83, "hse06_band_gap_eV": 1.81, "interface_energy_J_per_m2": 1.1, "interface_energy_with_no_reservoir_J_per_m2": 1.77, "values_are": "means over the cells", "cells_without_a_result": 0, "barrier_standard_error_eV": 0.22, "barrier_standard_error_is": "from the difference between a cell's two interfaces", "chemical_potentials_against_the_elements_eV": {"Ga": -0.44, "As": -0.44, "P": -0.59, "Ti": -0.79, "Si": -0.4}, "cells": [{"contact_face": "(111)", "contact_strains_percent": [3.8, -0.9], "area_angstrom2": 92.7, "formula": "As30Ga54P30Si53Ti33", "electron_barrier_eV": 0.98, "hole_barrier_eV": 0.83, "interface_energy_J_per_m2": 1.1, "rough_electron_barriers_at_the_semiconductors_upper_and_lower_faces_from_the_field_in_its_middle_eV": [1.19, 0.76], "k_mesh": [4, 2, 1], "largest_force_eV_per_angstrom": 0.107, "relaxation_settled": true, "thickest_mixed_layer_angstrom": 0.8, "contact_atoms": 86, "contact_atoms_over_3.6_angstrom_from_the_semiconductors": 55, "structure_from_the_learned_potential": {"lattice_angstrom": [[7.861, 0.0, 0.0], [0.0, 11.792, 0.0], [-1.496, 4.221, 40.145]], "species": ["Si", "Si", "Si", "Si", "Si", "Si", "Si", "Si", "Si", "Si", "Si", "Si", "Ti", "Ti", "Ti", "Ti", "Si", "Ti", "Ti", "Ti", "Ti", "Si", "P", "Ti", "P", "P", "P", "P", "P", "Ga", "Ga", "Ga", "Ga", "Ga", "Ga", "As", "As", "As", "As", "As", "As", "Ga", "Ga", "Ga", "Ga", "Ga", "Ga", "P", "P", "P", "P", "P", "P", "Ga", "Ga", "Ga", "Ga", "Ga", "Ga", "As", "As", "As", "As", "As", "As", "Ga", "Ga", "Ga", "Ga", "Ga", "Ga", "P", "P", "P", "P", "P", "P", "Ga", "Ga", "Ga", "Ga", "Ga", "Ga", "As", "As", "As", "As", "As", "As", "Ga", "Ga", "Ga", "Ga", "Ga", "Ga", "P", "P", "P", "P", "P", "P", "Ga", "Ga", "Ga", "Ga", "Ga", "Ga", "As", "As", "As", "As", "As", "As", "Ga", "Ga", "Ga", "Ga", "Ga", "Ga", "P", "P", "P", "P", "P", "P", "Ga", "Ga", "Ga", "Ga", "Ga", "Ga", "As", "As", "As", "As", "As", "As", "Si", "Si", "Ti", "Ti", "Ti", "Ti", "Si", "Ti", "Ti", "Ti", "Ti", "Si", "Si", "Si", "Si", "Si", "Si", "Si", "Si", "Si", "Si", "Si", "Si", "Si", "Si", "Si", "Si", "Ti", "Ti", "Ti", "Ti", "Ti", "Ti", "Ti", "Ti", "Si", "Si", "Si", "Si", "Si", "Si", "Si", "Si", "Si", "Si", "Si", "Si", "Si", "Si", "Si", "Si", "Ti", "Ti", "Ti", "Ti", "Ti", "Ti", "Ti", "Ti", "Si", "Si", "Si", "Si"], "cartesian_positions_angstrom": [[5.551, 9.305, -16.44], [1.589, 0.463, -16.401], [1.576, 6.348, -16.362], [5.593, 3.394, -16.298], [3.854, 7.529, -16.252], [7.804, 10.421, -16.166], [3.918, 1.514, -16.129], [7.877, 4.403, -15.949], [7.087, 7.409, -15.241], [3.307, 4.26, -15.188], [7.097, 1.582, -15.193], [3.086, 10.417, -15.124], [1.517, 8.453, -14.899], [5.473, 11.315, -14.881], [1.676, 2.418, -14.775], [5.546, 5.508, -14.67], [3.151, 6.382, -14.178], [4.591, 8.466, -14.055], [4.806, 2.319, -13.923], [0.726, 11.44, -13.922], [0.79, 5.573, -13.869], [7.026, 9.367, -13.844], [3.089, 0.458, -13.549], [7.642, 2.189, -12.691], [6.044, 0.348, -12.642], [5.933, 4.08, -12.59], [1.847, 3.719, -12.564], [2.043, 7.679, -12.582], [6.102, 7.481, -12.483], [4.06, 0.021, -11.347], [0.288, 11.731, -11.293], [3.885, 3.877, -11.237], [4.035, 7.776, -11.163], [0.142, 7.89, -11.113], [7.848, 4.109, -10.991], [3.922, 9.843, -9.868], [3.903, 1.912, -9.8], [3.921, 5.821, -9.752], [7.817, 1.941, -9.771], [0.006, 9.878, -9.738], [0.031, 5.996, -9.587], [1.96, 1.963, -8.336], [5.851, 9.847, -8.34], [5.84, 1.937, -8.324], [1.996, 9.848, -8.328], [5.853, 5.877, -8.263], [2.024, 5.884, -8.229], [5.887, -0.008, -6.966], [5.892, 3.901, -6.962], [5.882, 7.876, -6.977], [1.966, 11.799, -6.974], [1.972, 3.904, -6.95], [1.981, 7.883, -6.962], [0.0, 0.0, -5.61], [0.0, 3.931, -5.61], [0.0, 7.862, -5.61], [3.93, 11.792, -5.61], [3.93, 3.931, -5.61], [3.93, 7.862, -5.61], [0.0, 1.965, -4.171], [0.0, 5.896, -4.171], [0.0, 9.827, -4.171], [3.93, 1.965, -4.171], [3.93, 5.896, -4.171], [3.93, 9.827, -4.171], [5.896, 1.965, -2.731], [5.896, 5.896, -2.731], [5.896, 9.827, -2.731], [1.965, 1.965, -2.731], [1.965, 5.896, -2.731], [1.965, 9.827, -2.731], [5.896, 0.0, -1.39], [5.896, 3.931, -1.39], [5.896, 7.862, -1.39], [1.965, 11.792, -1.39], [1.965, 3.931, -1.39], [1.965, 7.862, -1.39], [0.0, 0.0, -0.048], [0.0, 3.931, -0.048], [0.0, 7.862, -0.048], [3.93, 11.792, -0.048], [3.93, 3.931, -0.048], [3.93, 7.862, -0.048], [0.0, 1.965, 1.39], [0.0, 5.896, 1.39], [0.0, 9.827, 1.39], [3.93, 1.965, 1.39], [3.93, 5.896, 1.39], [3.93, 9.827, 1.39], [5.896, 1.965, 2.83], [5.896, 5.896, 2.83], [5.896, 9.827, 2.83], [1.965, 1.965, 2.83], [1.965, 5.896, 2.83], [1.965, 9.827, 2.83], [5.896, 0.0, 4.172], [5.896, 3.931, 4.172], [5.896, 7.862, 4.172], [1.965, 11.792, 4.172], [1.965, 3.931, 4.172], [1.965, 7.862, 4.172], [0.0, 0.0, 5.513], [0.0, 3.931, 5.513], [0.0, 7.862, 5.513], [3.93, 11.792, 5.513], [3.93, 3.931, 5.513], [3.93, 7.862, 5.513], [-0.011, 1.965, 6.968], [0.016, 5.867, 6.944], [-0.01, 9.846, 6.964], [3.941, 1.951, 6.949], [3.94, 5.889, 6.939], [3.914, 9.858, 6.954], [5.91, 5.831, 8.365], [1.982, 5.872, 8.379], [1.977, 1.941, 8.378], [5.87, 9.888, 8.394], [1.958, 9.884, 8.404], [5.882, 1.967, 8.426], [5.9, 7.847, 9.598], [1.98, 7.873, 9.654], [2.058, 3.876, 9.728], [5.853, 3.902, 9.796], [1.88, 0.05, 9.816], [5.853, 0.043, 9.843], [7.833, 8.019, 10.916], [3.976, 7.691, 10.936], [0.067, 3.891, 10.963], [3.847, 0.087, 11.169], [7.782, 0.126, 11.264], [3.899, 3.863, 11.286], [0.309, 5.994, 12.129], [4.087, 9.686, 12.239], [7.821, 9.811, 12.649], [3.83, 5.92, 12.666], [7.618, 2.273, 12.752], [3.63, 1.812, 12.938], [3.046, 8.514, 14.053], [6.992, 5.465, 14.065], [5.474, 3.404, 14.148], [1.489, 0.658, 14.161], [1.65, 6.34, 14.224], [5.543, 9.404, 14.241], [6.992, 11.449, 14.354], [4.686, 6.499, 15.07], [0.733, 3.536, 15.096], [0.778, 9.433, 15.114], [4.689, 0.608, 15.113], [7.052, 7.468, 15.392], [3.076, 10.501, 15.395], [3.145, 4.479, 15.464], [6.956, 1.71, 15.55], [2.33, 1.619, 16.285], [6.28, 4.463, 16.386], [2.369, 7.418, 16.412], [6.323, 10.316, 16.469], [4.604, 2.648, 16.606], [0.75, 11.482, 16.637], [4.635, 8.509, 16.663], [0.72, 5.546, 16.665], [7.849, 8.51, 17.573], [3.898, 5.568, 17.543], [7.827, 2.648, 17.619], [3.889, 11.492, 17.554], [6.266, 6.536, 17.89], [2.324, 3.587, 17.9], [6.246, 0.642, 17.892], [2.332, 9.504, 17.888], [1.593, 0.692, 18.81], [5.534, 9.513, 18.843], [1.603, 6.58, 18.839], [5.52, 3.636, 18.816], [0.04, 10.472, 19.15], [3.97, 7.519, 19.155], [0.026, 4.597, 19.154], [3.96, 1.637, 19.122], [7.138, 7.535, 20.075], [3.199, 4.602, 20.066], [7.122, 1.637, 20.066], [3.199, 10.472, 20.066], [1.564, 8.612, 20.358], [5.489, 5.666, 20.356], [1.548, 2.722, 20.339], [5.476, 11.552, 20.341], [0.801, 5.666, 21.27], [4.712, 2.728, 21.24], [0.781, 11.553, 21.253], [4.731, 8.608, 21.29], [7.082, 3.681, 21.578], [3.147, 0.732, 21.542], [7.098, 9.549, 21.621], [3.17, 6.627, 21.609], [2.437, 9.592, 22.549], [6.369, 6.681, 22.537], [2.422, 3.705, 22.521], [6.342, 0.745, 22.506], [0.863, 7.6, 22.851], [4.815, 4.658, 22.831], [0.828, 1.731, 22.8], [4.782, 10.536, 22.844]]}, "structure_relaxed_in_r2scan": {"lattice_angstrom": [[7.861, 0.0, 0.0], [0.0, 11.792, 0.0], [-1.516, 4.199, 40.184]], "species": ["Si", "Si", "Si", "Si", "Si", "Si", "Si", "Si", "Si", "Si", "Si", "Si", "Ti", "Ti", "Ti", "Ti", "Si", "Ti", "Ti", "Ti", "Ti", "Si", "P", "Ti", "P", "P", "P", "P", "P", "Ga", "Ga", "Ga", "Ga", "Ga", "Ga", "As", "As", "As", "As", "As", "As", "Ga", "Ga", "Ga", "Ga", "Ga", "Ga", "P", "P", "P", "P", "P", "P", "Ga", "Ga", "Ga", "Ga", "Ga", "Ga", "As", "As", "As", "As", "As", "As", "Ga", "Ga", "Ga", "Ga", "Ga", "Ga", "P", "P", "P", "P", "P", "P", "Ga", "Ga", "Ga", "Ga", "Ga", "Ga", "As", "As", "As", "As", "As", "As", "Ga", "Ga", "Ga", "Ga", "Ga", "Ga", "P", "P", "P", "P", "P", "P", "Ga", "Ga", "Ga", "Ga", "Ga", "Ga", "As", "As", "As", "As", "As", "As", "Ga", "Ga", "Ga", "Ga", "Ga", "Ga", "P", "P", "P", "P", "P", "P", "Ga", "Ga", "Ga", "Ga", "Ga", "Ga", "As", "As", "As", "As", "As", "As", "Si", "Si", "Ti", "Ti", "Ti", "Ti", "Si", "Ti", "Ti", "Ti", "Ti", "Si", "Si", "Si", "Si", "Si", "Si", "Si", "Si", "Si", "Si", "Si", "Si", "Si", "Si", "Si", "Si", "Ti", "Ti", "Ti", "Ti", "Ti", "Ti", "Ti", "Ti", "Si", "Si", "Si", "Si", "Si", "Si", "Si", "Si", "Si", "Si", "Si", "Si", "Si", "Si", "Si", "Si", "Ti", "Ti", "Ti", "Ti", "Ti", "Ti", "Ti", "Ti", "Si", "Si", "Si", "Si"], "cartesian_positions_angstrom": [[5.585, 9.335, -16.43], [1.605, 0.483, -16.424], [1.56, 6.41, -16.369], [5.619, 3.433, -16.323], [3.873, 7.545, -16.246], [7.82, 10.43, -16.172], [3.946, 1.53, -16.145], [7.896, 4.415, -15.922], [7.114, 7.424, -15.249], [3.389, 4.217, -15.194], [7.106, 1.653, -15.244], [3.107, 10.442, -15.078], [1.526, 8.497, -14.888], [5.491, 11.354, -14.89], [1.697, 2.427, -14.778], [5.551, 5.54, -14.655], [3.127, 6.359, -14.215], [4.592, 8.473, -14.044], [4.864, 2.294, -13.924], [0.722, 11.447, -13.935], [0.784, 5.613, -13.84], [7.011, 9.373, -13.82], [3.068, 0.492, -13.531], [7.584, 2.117, -12.752], [6.017, 0.283, -12.598], [5.907, 4.09, -12.572], [1.824, 3.725, -12.575], [2.088, 7.676, -12.608], [6.104, 7.484, -12.463], [4.021, 0.023, -11.331], [0.331, 11.704, -11.286], [3.863, 3.885, -11.253], [4.069, 7.774, -11.157], [0.171, 7.849, -11.129], [7.841, 4.086, -11.008], [3.922, 9.835, -9.843], [3.891, 1.931, -9.782], [3.918, 5.821, -9.742], [7.801, 1.921, -9.781], [0.02, 9.852, -9.747], [0.032, 5.97, -9.588], [1.936, 1.966, -8.338], [5.862, 9.842, -8.339], [5.842, 1.934, -8.321], [1.996, 9.831, -8.316], [5.854, 5.878, -8.263], [2.02, 5.883, -8.225], [5.89, -0.01, -6.96], [5.892, 3.902, -6.956], [5.882, 7.873, -6.97], [1.962, 11.797, -6.971], [1.968, 3.903, -6.944], [1.979, 7.877, -6.948], [0.0, 0.0, -5.61], [0.0, 3.931, -5.61], [0.0, 7.862, -5.61], [3.93, 11.792, -5.61], [3.93, 3.931, -5.61], [3.93, 7.862, -5.61], [0.0, 1.965, -4.171], [0.0, 5.896, -4.171], [0.0, 9.827, -4.171], [3.93, 1.965, -4.171], [3.93, 5.896, -4.171], [3.93, 9.827, -4.171], [5.896, 1.965, -2.731], [5.896, 5.896, -2.731], [5.896, 9.827, -2.731], [1.965, 1.965, -2.731], [1.965, 5.896, -2.731], [1.965, 9.827, -2.731], [5.896, 0.0, -1.39], [5.896, 3.931, -1.39], [5.896, 7.862, -1.39], [1.965, 11.792, -1.39], [1.965, 3.931, -1.39], [1.965, 7.862, -1.39], [0.0, 0.0, -0.048], [0.0, 3.931, -0.048], [0.0, 7.862, -0.048], [3.93, 11.792, -0.048], [3.93, 3.931, -0.048], [3.93, 7.862, -0.048], [0.0, 1.965, 1.39], [0.0, 5.896, 1.39], [0.0, 9.827, 1.39], [3.93, 1.965, 1.39], [3.93, 5.896, 1.39], [3.93, 9.827, 1.39], [5.896, 1.965, 2.83], [5.896, 5.896, 2.83], [5.896, 9.827, 2.83], [1.965, 1.965, 2.83], [1.965, 5.896, 2.83], [1.965, 9.827, 2.83], [5.896, 0.0, 4.172], [5.896, 3.931, 4.172], [5.896, 7.862, 4.172], [1.965, 11.792, 4.172], [1.965, 3.931, 4.172], [1.965, 7.862, 4.172], [0.0, 0.0, 5.513], [0.0, 3.931, 5.513], [0.0, 7.862, 5.513], [3.93, 11.792, 5.513], [3.93, 3.931, 5.513], [3.93, 7.862, 5.513], [-0.009, 1.968, 6.961], [0.015, 5.868, 6.94], [-0.002, 9.839, 6.954], [3.943, 1.954, 6.942], [3.941, 5.891, 6.936], [3.926, 9.853, 6.945], [5.91, 5.823, 8.368], [1.981, 5.862, 8.378], [1.98, 1.938, 8.374], [5.884, 9.879, 8.393], [1.97, 9.873, 8.395], [5.884, 1.97, 8.422], [5.915, 7.838, 9.594], [1.993, 7.867, 9.643], [2.058, 3.877, 9.721], [5.838, 3.903, 9.794], [1.903, 0.035, 9.786], [5.876, 0.034, 9.816], [7.854, 8.017, 10.914], [3.986, 7.668, 10.929], [0.056, 3.877, 10.941], [3.871, 0.07, 11.135], [7.809, 0.16, 11.241], [3.878, 3.83, 11.315], [0.284, 5.969, 12.117], [4.109, 9.667, 12.213], [7.899, 9.877, 12.662], [3.84, 5.913, 12.675], [7.618, 2.305, 12.776], [3.619, 1.76, 12.903], [3.04, 8.548, 14.046], [6.961, 5.468, 14.025], [5.479, 3.404, 14.147], [1.476, 0.656, 14.162], [1.651, 6.328, 14.211], [5.546, 9.383, 14.227], [6.959, 11.47, 14.334], [4.686, 6.496, 15.091], [0.723, 3.548, 15.094], [0.78, 9.444, 15.119], [4.682, 0.649, 15.119], [7.071, 7.448, 15.373], [3.084, 10.513, 15.412], [3.128, 4.457, 15.495], [6.946, 1.699, 15.57], [2.314, 1.648, 16.278], [6.255, 4.497, 16.371], [2.351, 7.428, 16.409], [6.34, 10.323, 16.464], [4.607, 2.641, 16.639], [0.778, 11.468, 16.647], [4.623, 8.52, 16.656], [0.717, 5.542, 16.671], [7.837, 8.518, 17.588], [3.886, 5.585, 17.574], [7.843, 2.635, 17.636], [3.918, 11.462, 17.581], [6.267, 6.548, 17.877], [2.336, 3.598, 17.91], [6.246, 0.658, 17.898], [2.332, 9.51, 17.889], [1.59, 0.685, 18.83], [5.524, 9.512, 18.84], [1.596, 6.571, 18.845], [5.515, 3.637, 18.83], [0.019, 10.485, 19.169], [3.94, 7.553, 19.17], [-0.008, 4.627, 19.163], [3.944, 1.65, 19.145], [7.13, 7.554, 20.072], [3.203, 4.611, 20.087], [7.118, 1.65, 20.081], [3.188, 10.49, 20.083], [1.566, 8.601, 20.385], [5.485, 5.671, 20.364], [1.544, 2.71, 20.376], [5.484, 11.541, 20.366], [0.819, 5.654, 21.285], [4.73, 2.714, 21.252], [0.795, 11.546, 21.28], [4.745, 8.6, 21.304], [7.079, 3.695, 21.594], [3.152, 0.746, 21.588], [7.091, 9.559, 21.655], [3.162, 6.644, 21.641], [2.418, 9.588, 22.587], [6.352, 6.684, 22.556], [2.418, 3.696, 22.559], [6.342, 0.742, 22.544], [0.837, 7.619, 22.886], [4.797, 4.686, 22.846], [0.824, 1.745, 22.842], [4.752, 10.57, 22.852]]}}], "notes_on_the_results": {"notes": ["in cell 1 the two interfaces together are rich in the semiconductor's anions, as the search could choose among a face's endings and add atoms; a real contact with fewer to draw on could have another barrier", "the search could add or remove atoms at the chemical potentials given, as if from a reservoir, and the interface energy includes what that gained; had the two crystals been their only source, with pure elements left over or the alloy's proportions shifted, the same cells would give 1.77 J/m², or less if those elements reacted in turn", "along (001) this ordered alloy is a stack of pure planes, and the search tried only three of each face's four endings, so which parent compound's layer meets the contact, and a surplus of up to a plane, may come from that limit or from only a slight preference"]}, "run_times": ["structure search with the learned potential PET-MAD, 5 runs (159 to 242 atoms): 511 to 1,056 s each on 16 vCPUs (AMD EPYC, Intel Xeon).", "r²SCAN relaxation in our DFT code (200 atoms): 308 s on 16 vCPUs (AMD EPYC).", "r²SCAN single point in our DFT code (200 atoms): 447 s on 60 vCPUs (Intel Xeon)."]}